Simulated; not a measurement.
{"formula": "MgAs2Se4", "space_group": "C2/m", "property": "refractive index and optical absorption", "method": {"name": "r²SCAN by independent particles, moved to HSE06's gap, without excitons, local fields, phonons or spin–orbit coupling", "program": "dft", "known_error": "In our tests on 54 crystals with direct gaps over 1.2 eV, it missed the refractive index measured below the gap by 3% on average, while Abbe numbers were about a quarter too high, and absorption near the edge was often only half the measured."}, "notes": ["The onsets share the error of HSE06's gap. In our tests on 150 semiconductors to which it gave 1 to 4 eV, HSE06 missed the measured gap by 0.3 eV on average, and was up to about 1 eV too narrow in ionic ones.", "Coordinates of k are in the reciprocal axes of the conventional cell."], "caution": "Some of these results are doubtful; see the notes after them.", "values": {"refractive_index_at_long_wavelengths": 3.93, "electronic_permittivity": 15.4, "refractive_index_at_589_nm": 5.19, "refractive_index_at_589_nm_by_polarisation": {"nearly perpendicular to the bc plane": 4.23, "at 3° from c": 5.34, "along b": 5.88}, "birefringence_at_long_wavelengths": 0.484, "birefringence_at_589_nm": 1.656, "abbe_number": null, "onset_of_direct_absorption_at_1_per_μm_eV": 1.51, "onset_above_band_gap_eV": 0.25, "onset_of_direct_absorption_at_10_per_μm_eV": 1.8, "direct_absorption_at_589_nm_per_μm": 18, "efficiency_of_an_ideal_solar_cell_0.5_μm_thick_by_direct_absorption_percent": 25.5}, "structure": {"cell": {"a": 14.429, "b": 3.818, "c": 6.686, "beta": 116.04}, "sites": [["Mg", "2a", 0, 0, 0], ["As", "4i", 0.2552, 0, 0.2731], ["Se", "4i", 0.1313, 0, 0.4638], ["Se", "4i", 0.3745, 0, 0.0307]], "relaxed_in": "r²SCAN", "starting_structure": "a calculated one from the Alexandria database"}, "ground_state": {"method": "r²SCAN", "program": "dft", "energy_above_hull_meV_per_atom": 109, "magnetic_order": "none"}, "notes_on_the_results": {"notes": ["Every transition is moved up by 0.26 eV, which makes the least direct gap 1.45 eV, as in HSE06. The band gap in HSE06 is 1.26 eV, and without phonons nothing is absorbed between the two.", "The transition across r²SCAN's least direct gap, at a point near k = (0.08, 0, −0.4), is allowed: its Kane energy 2|p|²/m is 2.12 eV, as a mean over polarisations.", "Some polarisation reaches 1 per μm at 1.45 eV, and at 1.62 eV all of them do, a spread of 0.17 eV. The first polarisation lies at 11° from c and the last nearly perpendicular to the bc plane, 83° apart.", "Up to 8 eV, the mean ε₂, smoothed by 0.1 eV, has a peak of 29 at 3.4 eV.", "Light of 589 nm lies above the direct gap, so the index there is the real part of a complex one, which we haven't tested and which can change fast with the wavelength. The mean index rises by 0.0052 from 656 to 486 nm, for an Abbe number of 802.4, which doesn't count, since the crystal absorbs at or near those wavelengths.", "Sunlight (AM1.5G) offers 37.2 mA/cm² above the band gap of 1.26 eV, of which a film 500 nm thick on a mirror, with no reflection at its front, absorbs 28.9 by direct transitions. With only the radiative loss of a perfect absorber with that gap, a film's efficiency would be 25.5%.", "The remaining notes are on the crystal's structure and ground state.", "At its size, the gap in r²SCAN is typically 20 to 40% too narrow, by our tests, and can be under half the real one."]}, "run_times": {"this_property": ["HSE06 single point with band energies (7 atoms, 108 k-points, bands at 10 k-points): 30 s on 16 vCPUs (AMD EPYC).", "r²SCAN single point with independent-particle optics (7 atoms, 120 k-points, 60-point k-mesh for the optics, 84 bands, k·p interpolation between the k-points): 37 s on 4 vCPUs (AMD EPYC).", "r²SCAN single point with independent-particle optics (7 atoms, 120 k-points, 1 k-point for the optics, 11 empty bands): 15 s on 4 vCPUs (AMD EPYC).", "Together these used 11 vCPU-minutes."]}}